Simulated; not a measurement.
{"formula": "KHf2S4", "space_group": "P2/m", "property": "orbital make-up of the electronic states", "method": {"name": "r²SCAN+rVV10, with Löwdin's projections of the states", "program": "our DFT code", "known_error": "In our tests on 61 crystals, our DFT code and VASP agreed within 0.05 eV on a centre and 1 point on a share nine times in ten, but another choice of orbitals often changes a share by 10 to 60% of itself, and typically moves a centre by 0.1 eV, or by 0.3 for an early metal's d and 0.7 for a metal's p."}, "notes": ["Our DFT code projects the states on free atoms' orbitals, made orthogonal by Löwdin's method, and our own script averages over energy, so counts and shares are approximate.", "A shell's centre is the mean energy of the middle 80% of its filled states, over all its element's atoms, and its marks are the means around their 10% and 90% points. Its count includes its share of the bonds, so a formally empty shell has one too.", "Energies are from the Fermi level, and states are counted down to −17 eV. A shell may have gaps between its marks, so its centre is a mean and needn't be a level. Weight in a distant band can pull a mark far out, and the centre too.", "Densities of states are of both spins, and are converged to about 5%, except beside narrow peaks and in dips. Those at the Fermi level are averaged over about 0.1 eV, so beside a steep edge they take in its tail.", "The empty d shell of K isn't projected on, though those of Ca, Sr and Ba are. So the other atoms' figures take in part of that weight, and can read up to about a fifth higher than they would beside one of those three.", "The rest of the states lies in shells that aren't named, such as most elements' outer s, or in no orbital, as between the atoms. Most metals' empty p shells aren't projected on, so their neighbours' counts and shares take in part of that weight.", "These states are calculated without spin–orbit coupling, which would split Hf 5d."], "structure": {"cell": {"a": 6.224, "b": 3.64, "c": 7.878, "beta": 105.61}, "sites": [["K", "1a", 0, 0, 0], ["Hf", "1f", 0, 0.5, 0.5], ["Hf", "1g", 0.5, 0, 0.5], ["S", "2m", 0.2336, 0, 0.6945], ["S", "2n", 0.2694, 0.5, 0.3043]], "relaxed_in": "r²SCAN+rVV10", "starting_structure": "a calculated one, made by putting other elements into a structure from the Materials Project or the Crystallography Open Database and relaxing it with the learned potential PET-OMat"}, "values": {"filled_shells": {"K 3p": {"electrons_per_atom": 6.0, "centre_eV": -15.22, "lower_mark_eV": -15.5, "upper_mark_eV": -14.6}, "Hf 5d": {"electrons_per_atom": 2.8, "centre_eV": null, "lower_mark_eV": null, "upper_mark_eV": -1.0}, "S 3p": {"electrons_per_atom": 4.7, "centre_eV": -4.38, "lower_mark_eV": -5.9, "upper_mark_eV": -2.9}}, "states_at_the_fermi_level_per_eV_per_atom": 0.31, "mean_states_per_eV_per_atom_in_ranges_from_the_fermi_level": {"−1.5 to 0 eV": 0.095, "−0.3 to 0 eV": 0.31, "0 to 0.3 eV": 0.34, "0 to 1.5 eV": 0.44}, "shares_at_the_fermi_level_percent": {"Hf 5d": 73, "S 3p": 18, "the rest": 9}, "states_at_the_fermi_level_per_eV_per_atom_of_its_element": {"Hf 5d": 0.79, "S 3p": 0.096}}, "ground_state": {"method": "r²SCAN+rVV10", "program": "our DFT code", "energy_above_hull_meV_per_atom": 0, "magnetic_order": "none"}, "notes_on_the_results": {"notes": ["Part of Hf 5d lies far down, among the s bands, which pull its lower mark down to −12.6 eV, and can pull its centre too, which comes out at −5.14 eV, so neither is given as a value.", "Within 1.5 eV of the Fermi level the density of states, per eV and atom and averaged over about 0.1 eV, is highest (0.62) at +0.65 eV. Unaveraged, it is under 0.002, as in a gap or a very light band, from about −1.98 to −0.63 eV."]}, "run_times": {"this_property": ["Our DFT code, r²SCAN+rVV10 single point with density of states (7 atoms, 300 k-points, 1,782-point k-mesh for the density of states): 41 s on 16 vCPUs (Intel Xeon)."]}}